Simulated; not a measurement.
{"formula": "Ni2CoSe4", "space_group": "C2/m", "property": "surface energy and work function", "of": {"face": "(1 0 0)", "terminations": ["Se, with Ni at 1.23 Å beneath it as cut", "Se, with Co at 1.38 Å beneath it as cut"]}, "method": {"name": "r²SCAN on a slab", "program": "dft"}, "notes": ["The cut isn't flat, but goes round some atoms.", "The cut breaks 13.4 Ni–Se (2.46 to 2.56 Å), 4.5 Co–Se (2.42 Å) and 4.5 Ni–Co (2.77 Å) bonds per nm², for the two new faces together.", "The slab's two sides differ, so its energy and stress are their means, and any pair of numbers is in the order of the terminations.", "The slab is bare and stoichiometric. A learned potential (PET-OMat) chose its cut and starting positions, from which r²SCAN relaxed it, with its middle held.", "The remaining notes are on the crystal's structure and ground state.", "Without a U, r²SCAN can turn an insulating sulfide or selenide with moments into a metal, as r²SCAN did GaV₄S₈ in our tests, though most such metals had no gap in HSE06 either.", "r²SCAN can give a metal moments that are too large, or that the real one lacks, and can choose the wrong order."], "caution": "Some of these results are doubtful; see the notes after them.", "values": {"mean_surface_energy_J_per_m2": null, "work_function_eV": null}, "structure": {"cell": {"a": 11.957, "b": 3.628, "c": 6.164, "beta": 119.15}, "sites": [["Ni", "4i", 0.2649, 0, 0.285], ["Co", "2a", 0, 0, 0], ["Se", "4i", 0.117, 0, 0.4489], ["Se", "4i", 0.3681, 0, 0.0246]], "relaxed_in": "r²SCAN", "starting_structure": "a calculated one from the Materials Cloud three-dimensional crystals database, as copied in the data set Massive Atomic Diversity", "slab": {"atoms": 42, "thickness_A": 15.7, "surface_cell": {"a": 6.16, "b": 7.26, "gamma": 90.4}}}, "ground_state": {"method": "r²SCAN", "program": "dft", "energy_above_hull_meV_per_atom": 69, "magnetic_order": "antiferromagnetic"}, "notes_on_the_results": {"notes": ["Those differ slightly, which adds to the error of any difference between the runs, and can by itself fail a check.", "The slab, or the cell that it's set against, may not have kept the crystal's state of spins and orbitals. So its figures are unreliable, and none is given as a value.", "The remaining notes are on the crystal's structure and ground state.", "The crystal lies 69 meV per atom above another structure of this formula, one built by analogy with a form of Ni₂CoS₄, in space group Imma.", "In its magnetic order, a distortion strains the crystal by up to 0.4%, which is averaged out in the structure that is given."], "on_the_method": {"known_error": "None applies, since it gives no value."}}, "run_times": {"this_property": ["The learned potential PET-OMat, first guess at the structure, which DFT may not use (14 atoms): 8 s on 4 vCPUs (AMD EPYC).", "The learned potential PET-OMat, screening and relaxations of candidate slabs, 3 runs (at most 96 atoms): from 1.7 min (1 face) to 5.0 min (15 faces) on 16 vCPUs, summing to 8.5 min.", "r²SCAN relaxation in a fixed cell, 4 runs (spin-polarised, cell with vacuum): from 1.7 min (28 atoms, 30 k-points, 5 steps) to 12 min (56 atoms, 18 k-points, 7 steps) on 16 vCPUs (AMD EPYC), summing to 28 min.", "r²SCAN single point, 8 runs (spin-polarised): from 88 s (14 atoms, 936 k-points) to 7.0 min (42 atoms, 72 k-points, cell with vacuum) on 16 vCPUs (AMD EPYC), summing to 32 min.", "r²SCAN relaxation in a fixed cell, with its SCF unconverged (56 atoms, 20 k-points, spin-polarised, cell with vacuum, 3 steps): 4.0 h on 16 vCPUs (AMD EPYC).", "r²SCAN relaxation in a fixed cell (56 atoms, 20 k-points, spin-polarised, cell with vacuum, 9 steps): 9.2 h on 32 vCPUs (Intel Xeon).", "Together these used 377 vCPU-hours.", "These runs were for 4 cuts of its faces together."]}}